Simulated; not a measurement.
{"material": "amorphous Si oxynitride with 15% N", "nominal_atomic_percent": {"N": 9.76, "O": 55.28, "Si": 34.96}, "how_its_cells_were_made": "The learned potential PET-MAD-S 1.6 cooled 6 melts of about 102 atoms (starting temperature 3900 to 4500 K) at 86 to 99 K/ps, with its pressure corrected to DFT's, to 45% of their starting temperature, and then to 300 K in a few ps. VASP, in r²SCAN+rVV10 without spin, then relaxed each glass's atoms and volume at 0 K. Springs kept the hot anions from pairing. So fast a quench leaves more disorder than a real glass has, and the composition may really crystallise or unmix.", "cell": "Number 2 of 6. One cell's values scatter about the glass's.", "atoms_in_the_cell": {"N": 10, "O": 57, "Si": 36}, "structure": {"method": "A learned potential's quench, last relaxed in r²SCAN+rVV10 by our DFT code.", "cubic_cell_side_angstrom": 11.273, "positions_angstrom": {"N": [[3.87, 1.65, 9.39], [1.79, 7.59, 5.11], [1.14, 5.37, 7.09], [3.14, 9.79, 6.67], [10.92, 9.76, 8.89], [10.88, 5.54, 5.21], [8.36, 4.42, 5.19], [4.1, 7.25, 10.82], [0.96, 1.33, 8.44], [9.82, 1.33, 8.99]], "O": [[3.0, 1.26, 6.82], [11.11, 9.22, 0.34], [9.75, 9.77, 6.25], [7.07, 3.4, 6.95], [2.45, 3.49, 8.13], [1.76, 8.35, 10.05], [8.74, 8.22, 8.17], [10.77, 7.17, 10.16], [4.78, 0.33, 5.2], [5.45, 9.52, 2.7], [8.59, 1.81, 2.67], [9.91, 0.11, 1.27], [0.74, 10.1, 4.87], [4.67, 9.09, 8.95], [1.98, 5.47, 3.45], [3.11, 7.52, 2.42], [3.13, 7.31, 8.11], [6.42, 8.85, 11.0], [0.55, 0.21, 10.77], [8.22, 5.71, 7.84], [2.17, 3.12, 2.49], [10.03, 4.41, 2.91], [10.12, 8.74, 3.65], [6.36, 7.61, 4.28], [6.31, 7.17, 8.99], [5.09, 8.07, 6.49], [4.13, 6.39, 4.64], [6.19, 5.77, 6.18], [9.83, 7.24, 1.38], [8.37, 1.9, 11.24], [1.29, 3.33, 5.06], [0.81, 4.86, 1.19], [8.83, 6.56, 3.73], [7.35, 11.05, 3.81], [2.86, 9.86, 3.96], [8.31, 6.73, 10.38], [2.02, 5.67, 9.74], [3.46, 5.24, 1.28], [7.77, 8.45, 2.31], [9.74, 4.95, 0.26], [7.03, 10.98, 1.24], [6.32, 2.52, 4.54], [6.86, 1.59, 9.09], [5.56, 6.98, 1.8], [9.98, 0.01, 4.07], [0.12, 3.86, 9.19], [1.78, 1.05, 3.97], [8.11, 10.82, 10.14], [11.16, 7.82, 7.0], [10.59, 2.63, 1.15], [5.26, 0.04, 7.71], [5.5, 11.16, 10.42], [1.06, 10.66, 2.08], [3.81, 2.67, 4.39], [5.2, 0.93, 2.79], [10.7, 3.13, 6.85], [8.54, 1.62, 5.35]], "Si": [[9.32, 1.62, 1.23], [4.02, 8.57, 7.57], [6.79, 10.44, 11.01], [10.96, 2.5, 8.35], [2.75, 7.11, 9.7], [7.49, 4.95, 6.62], [1.46, 4.66, 8.61], [7.91, 6.97, 8.83], [2.15, 4.66, 2.05], [2.25, 2.59, 4.02], [0.6, 6.66, 6.11], [1.65, 10.84, 3.52], [0.03, 10.73, 0.82], [9.16, 7.77, 2.74], [2.76, 6.8, 3.87], [7.58, 2.9, 5.48], [9.68, 6.53, 11.2], [10.1, 8.91, 7.61], [8.26, 1.16, 9.77], [6.22, 10.95, 2.62], [2.65, 1.88, 8.33], [4.06, 0.08, 6.64], [11.21, 0.23, 9.24], [6.25, 8.11, 2.75], [10.34, 9.9, 4.76], [4.05, 6.77, 1.23], [5.3, 0.91, 9.16], [2.23, 9.22, 5.35], [5.44, 6.94, 5.4], [0.19, 8.64, 10.15], [5.03, 1.62, 4.25], [0.36, 4.21, 6.05], [10.61, 4.22, 1.4], [8.58, 0.81, 3.95], [9.53, 5.21, 4.23], [5.41, 8.08, 10.0]]}}, "density": {"method": "The volume that VASP's r²SCAN+rVV10 gave after the learned potential's quench.", "known_error": "It was 4% from the measured density (root mean square) in 45 oxide glasses and dense films.", "g_per_cm3": 2.39}, "thermal_conductivity": {"method": "Calculated by the harmonic theory of Allen and Feldman, in r²SCAN+rVV10 without spin, by our plane-wave PAW DFT code. That relaxed the cell's atoms again at its volume, to 0.003 eV/Å, and found its force constants by perturbation theory, at 500 eV and Γ. They were interpolated to 4×4×4 wavevectors, with the long-ranged forces of the Born charges. A mode's diffusivity sums its couplings to the others by the heat flux, and we gave that sum's delta function a Gaussian's standard deviation of 1.6 meV, which is four spacings of the lower half of the modes. The modes have Bose–Einstein statistics, and the structure is frozen at every temperature. Anharmonicity, the long free paths of sound waves, any electrons' heat and a film's interfaces are left out.", "known_error": "It usually reads low, and it failed its check on films. For about 55 bulk oxide glasses at room temperature, it gave a median 0.8 of the measured value, and 0.65 to 1.1 for eight in ten. About a quarter of those were measured as diffusivities, which we multiplied by our own heat capacities. For 19 oxide and nitride films the median was 0.8 too, but that range was 0.5 to 1.6, and it predicted the changes between one laboratory's films no better than assuming none. In–Zn and In–Ga–Zn oxides read 0.45 to 0.75, and no oxide of Hf or Zr could be checked. Other temperatures are nearly unchecked, and the cold values can be much lower still, as Si₃N₄'s was at 100 K.", "at_300_k_w_per_m_k": 1.03, "along_x_y_and_z_at_300_k_w_per_m_k": [0.953, 1.09, 1.03], "by_temperature_w_per_m_k": {"100 K": 0.468, "150 K": 0.677, "200 K": 0.828, "250 K": 0.94, "300 K": 1.03, "400 K": 1.14, "500 K": 1.22, "600 K": 1.27}}, "dielectric_response": {"method": "Perturbation theory in r²SCAN+rVV10 by our DFT code, on a shifted 2×2×2 mesh, with the ions' part from the harmonic modes at Γ. One soft mode can dominate that part in a cell.", "known_error": "These weren't themselves checked against measurements. In 356 oxide cells both constants were a median 2% above those of a method in VASP, whose static constant erred by about 25% against measured oxides. That one was 1.6 to 1.8 times too high for five of nine films with much La or Zr, and only 0.4 to 0.6 of the four highest measured constants, those of Nb₂O₅, SrTa₂O₆, LaLuO₃ and a bismuth borate.", "electronic_dielectric_constant": 2.41, "static_dielectric_constant": 4.37, "mean_born_charges_e": {"N": -2.0, "O": -1.67, "Si": 3.19}}, "run_times": ["r²SCAN+rVV10 relaxation, perturbation theory with a field and Allen–Feldman sums in our DFT code (103 atoms): 433 s on 16 vCPUs (AMD EPYC)."]}